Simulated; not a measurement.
{"reaction": "[Ga(C₃H₄N₂)₂(H₂O)₄]³⁺ + C₃H₄N₂ ⇌ [Ga(C₃H₄N₂)₃(H₂O)₃]³⁺ + H₂O", "what": "Binding of C₃H₄N₂, to give Ga(III) with 3 × imidazole, at a net charge of +3", "ligand": {"name": "imidazole", "as_a_neutral_molecule": "C₃H₄N₂", "SMILES_without_its_movable_protons,_and_with_its_donors_numbered": "c1c[n-:1]c[n:2]1"}, "about": "An equilibrium in water at 25 °C and infinite dilution, of the sort that decides what wet etches, cleans and polishes dissolve and keep in solution. A complex here has one central atom, and is given in its lowest form found, with whatever number of bound waters that has. Ions and ligands are crossed to fill series, so many of these species would really precipitate, polymerise or react further, or form too slowly to be seen, and none of that is considered.", "series": ["Binding of C₃H₄N₂, to give M(III) with 3 × imidazole, at a net charge of +3", "Binding of L, with a charge of 0, to give Ga(III) with 3 × L, at a net charge of +3", "Binding of C₃H₄N₂, to give Ga(III) with n × imidazole, at a net charge of +3"], "method": {"solvent": "There are two models of the water, both inside a continuum. The fuller one gives each solute 12 explicit outer waters, beyond any that are bound to its centre. The other has no outer waters. The continuum has no hydrogen bonds, and hydrates small or highly charged ions too weakly, so without outer waters a reaction that neutralises charge is often too favourable by many powers of ten.", "structures": "The learned potential OrbMol-v2, with a cheap continuum and corrections from DFT, searched the number of bound waters, the donors, the protons' places, the shape and the conformation. The lowest forms were then relaxed in B3LYP-D4 by PySCF, in C-PCM water with SMD's radii, with def2-SVP on H to F, def2-TZVP on heavier atoms (less the main groups' f functions), and diffuse functions on N, chalcogens and halogens. They were ranked by their free energy in ωB97M-V, the main method, less 8 kJ/mol for each bound water, which is our estimate of its gain from outer waters. The lowest was given outer waters, as were any close second and any likely form with one or two more bound waters, which may last only among outer ones. The lowest of those was then taken, by that method and the potential's vibrations, or by DFT's own where those were in doubt. It's used in every method. The model with no outer waters uses the form from which that cluster was begun, which needn't be its own lowest. Except under its clusters, a species is described below as it is with no outer waters.", "outer_waters": "The learned potential searched about 250 arrangements of the outer waters on that form, and B3LYP-D4 relaxed the whole of the likeliest cluster in which the solute keeps its protons and ligands. Its vibrations are from one-sided differences of DFT's forces, less the potential's estimate of their anharmonic error. A solute X has the chemical potential of X(H₂O)₁₂, less that of (H₂O)₁₂ at a twelfth of the liquid's concentration. One minimum so stands for the liquid's many arrangements. Bound waters may come off as it relaxes, which leaves more than 12 outer ones, and those further ones are subtracted at water's own chemical potential. The solute's conformation isn't searched again among the waters, so it may keep an inner hydrogen bond that they would really open. A free ligand, or an ion with only water's ligands, usually has the mean of two or three independent searches. Any CCSD(T) value with outer waters is ωB97M-V's, plus what CCSD(T) changes in the reaction without them, in which each proton is for this counted as H₃O⁺ less H₂O. There is none if a species has another form among the waters.", "free_energies": "All methods share the terms for nuclear motion: a rigid rotor with B3LYP-D4's unscaled harmonic vibrations, from differences of its forces, with Grimme's free-rotor entropy for modes under about 100 cm⁻¹. Small imaginary wavenumbers, which waters' nearly free turns often give, count as real. The terms include the spin's multiplicity and the symmetry number, which for a complex and its clusters is that of its donors on the nearest ideal polyhedron, halved if it's chiral and its ligand isn't. A linear complex has the whole molecule's, if that is larger. Other forms, conformers and orbital degeneracy aren't counted. Solutes are at 1 mol/L, and water is the pure liquid.", "energies": "Final energies are single points by PySCF, in the def2-TZVPD basis with density fitting, in SMD's continuum of water at 25 °C, with SMD18's radii for Br and I and at least 2 Å for each metal. Elements past Kr have def2's scalar-relativistic core potentials, and there is no other relativity, no spin–orbit coupling and no counterpoise correction. The second continuum is C-PCM, with 1.2 times the van der Waals radii (1.32 Å for H, and at least 2.4 Å for metals) and no surface tensions. The values in a vacuum are on the same structures. There most ions with two or more negative charges don't bind their last electrons, which only the basis holds in.", "water": "With outer waters, a water molecule's chemical potential is the step from (H₂O)₁₂ to (H₂O)₁₃, by the means of about 16 searches of each. Without them, it's that of one molecule in the continuum, at 55.34 mol/L.", "properties": "Charges, spins and Wiberg's bond orders are of ωB97M-V's orbitals in SMD, in intrinsic atomic orbitals that are built on the free atoms' Hartree–Fock orbitals. The frontier levels are that calculation's too, where the lowest empty one is often a diffuse state, and the dipole is about the centre of mass.", "tests": "Of 464 species that were searched again with twice the starts, 13 came out over 14 kJ/mol lower with outer waters, which is 2.5 powers of ten in a constant, and 13 as much higher. The largest fall was 25 kJ/mol. Of 925 searches of outer waters on ions that had several, 1 ended over 25 kJ/mol above their middle one, or the lower of two. Such a stray is left out, but wouldn't be noticed in a complex with a ligand, which nearly always has only one. In 189 reactions with no outer waters, ωB97M-V/def2-QZVPPD was 2.9 kJ/mol from the main method on average (4.2% of their free energies' mean size). In 189 reactions with no outer waters, ωB97M-V by Psi4 was 0.9 kJ/mol from the main method on average (1.3% of their free energies' mean size).", "runs": "The runs below include those on rival forms, whose warnings needn't apply to the forms that are used."}, "results": [{"model": "with 12 outer waters", "equation": "[Ga(C₃H₄N₂)₂(H₂O)₄]³⁺ + C₃H₄N₂ ⇌ [Ga(C₃H₄N₂)₃(H₂O)₃]³⁺ + H₂O", "known_error": "Against 553 binding constants that were measured, or follow from measured constants, ωB97M-V's values with 12 outer waters were 2.5 powers of ten off on average (50% of their mean size), with a mean error of +1.8. The other methods' average misses were: PBE0-D3(BJ) 3.3, r²SCAN-D4 2.9, CCSD(T) 2.5 (on 131). Between like-charged cases that differ only in the ion or the ligand, the 2741 changes were off by 67% of their measured mean size, and 92% of the 1754 of a power of ten or more had the right sign. Within one oxidation state, the 2708 changes were off by 67% of their measured mean size, and 92% of the 1736 of a power of ten or more had the right sign. The check of ωB97M-V, whose marks were 2 powers of ten, 50% and 85%, was missed. For the 270 with a ligand that we class, like this one, as binding by one donor, the mean error was +0.3, with a standard deviation of 1.9. For the 7 with this ion, the mean error was +3.3, with a standard deviation of 3.2. For the 24 with this ligand, the mean error was +1.0, with a standard deviation of 1.2. Too few have this case's charges to give an error for those.", "scatter": "Independent searches of one solute's outer waters scatter by about 6 kJ/mol, which here is a standard deviation of about 1.5 in the value.", "log₁₀ K of binding": {"ωB97M-V": 4.3, "PBE0-D3(BJ)": 4.2, "r²SCAN-D4": 3.3}, "agreement": "The 3 methods agree in sign, and span 1.0, or 23% of ωB97M-V's value. They share the structures and the model of the water, whose errors aren't in that spread."}, {"model": "with no outer waters", "equation": "[Ga(C₃H₄N₂)₂(H₂O)₄]³⁺ + C₃H₄N₂ ⇌ [Ga(C₃H₄N₂)₃(H₂O)₃]³⁺ + H₂O", "known_error": "Against 553 binding constants that were measured, or follow from measured constants, ωB97M-V's values with no outer waters were 9.3 powers of ten off on average (185% of their mean size), with a mean error of +9.3. The other methods' average misses were: PBE0-D3(BJ) 10.0, r²SCAN-D4 10.1, LC-ωPBE-D3(BJ) 10.4, CCSD(T) 9.1 (on 188). Between like-charged cases that differ only in the ion or the ligand, the 2741 changes were off by 121% of their measured mean size, and 93% of the 1754 of a power of ten or more had the right sign. Within one oxidation state, the 2708 changes were off by 120% of their measured mean size, and 93% of the 1736 of a power of ten or more had the right sign. The check of ωB97M-V, whose marks were 2 powers of ten, 50% and 85%, was missed. For the 270 with a ligand that we class, like this one, as binding by one donor, the mean error was +6.9, with a standard deviation of 5.1. For the 7 with this ion, the mean error was +16.2, with a standard deviation of 8.6. For the 24 with this ligand, the mean error was +1.2, with a standard deviation of 1.1. Too few have this case's charges to give an error for those.", "log₁₀ K of binding": {"ωB97M-V": 6.6, "PBE0-D3(BJ)": 6.9, "r²SCAN-D4": 5.9, "LC-ωPBE-D3(BJ)": 7.7}, "agreement": "The 4 methods agree in sign, and span 1.8, or 27% of ωB97M-V's value. They share the structures and the model of the water, whose errors aren't in that spread.", "in_another_continuum": {"ωB97M-V in C-PCM": 10.1}}], "free_energy's_parts_kJ_per_mol": {"ωB97M-V energy in a vacuum": -179.4, "ωB97M-V SMD solvation": 123.5, "B3LYP-D4 nuclear motion, with spin and symmetry": 18.0, "total with no outer waters": -37.9, "ωB97M-V change to the model with outer waters": 13.3, "total with 12 outer waters": -24.6}, "species": [{"species": "[Ga(C₃H₄N₂)₂(H₂O)₄]³⁺", "spin": "singlet", "coordination_number": 6, "shape": "octahedral", "opposite_each_other": ["H₂O and H₂O", "H₂O and H₂O", "ring N of C₃H₄N₂ and ring N of C₃H₄N₂"], "bonds_to_the_centre": [{"donor": "ring N of C₃H₄N₂", "B3LYP-D4_lengths_Å": [1.994, 1.995], "ωB97M-V_bond_orders": [0.5, 0.5]}, {"donor": "H₂O", "B3LYP-D4_lengths_Å": [2.047, 2.052, 2.053, 2.053], "ωB97M-V_bond_orders": [0.38, 0.37, 0.36, 0.36]}], "ωB97M-V_charges_e": {"Ga": 1.31, "C₃H₄N₂, on average": 0.37, "H₂O, on average": 0.24}, "the_ligands'_movable_protons_are_on": {"ring N": 2}, "most_positive_proton": {"on": "O", "ωB97M-V_charge_e": 0.451, "B3LYP-D4_bond_length_Å": 0.973}, "ωB97M-V_levels_eV": {"highest filled": -9.687, "lowest empty": 0.36}, "ωB97M-V_dipole_D": 3.16, "ωB97M-V_SMD_solvation_energy_kJ_per_mol": -1628.9, "B3LYP-D4_zero_point_energy_kJ_per_mol": 654.7, "symmetry_number": 8, "searched": {"relaxations by the learned potential": 220, "constitutions ranked by DFT": 5, "forms that DFT began to relax": 7}, "its_clusters_with_outer_waters": [{"hydrogen_bonds_given_to_the_outer_waters": 9, "hydrogen_bonds_taken_from_them": 0, "ωB97M-V_charge_on_them_e": 0.78, "B3LYP-D4_bonds_to_the_centre_Å": {"ring N of C₃H₄N₂": [2.022, 2.03], "H₂O": [2.001, 2.001, 2.043, 2.045]}, "ωB97M-V_chemical_potential_less_that_with_no_outer_waters_kJ_per_mol": -70.0}]}, {"species": "C₃H₄N₂", "spin": "singlet", "the_ligands'_movable_protons_are_on": {"ring N": 1}, "most_positive_proton": {"on": "N", "ωB97M-V_charge_e": 0.364, "B3LYP-D4_bond_length_Å": 1.018}, "ωB97M-V_most_negative_donor's_charge_e": -0.49, "ωB97M-V_levels_eV": {"highest filled": -8.855, "lowest empty": 1.302}, "ωB97M-V_dipole_D": 5.42, "ωB97M-V_SMD_solvation_energy_kJ_per_mol": -39.2, "B3LYP-D4_zero_point_energy_kJ_per_mol": 186.9, "symmetry_number": 1, "searched": {"relaxations by the learned potential": 132, "constitutions ranked by DFT": 1, "forms that DFT began to relax": 1}, "its_clusters_with_outer_waters": [{"hydrogen_bonds_given_to_the_outer_waters": 1, "hydrogen_bonds_taken_from_them": 1, "ωB97M-V_charge_on_them_e": -0.06, "ωB97M-V_chemical_potential_less_that_with_no_outer_waters_kJ_per_mol": 12.3}, {"hydrogen_bonds_given_to_the_outer_waters": 1, "hydrogen_bonds_taken_from_them": 2, "ωB97M-V_charge_on_them_e": -0.07, "ωB97M-V_chemical_potential_less_that_with_no_outer_waters_kJ_per_mol": 14.3}, {"hydrogen_bonds_given_to_the_outer_waters": 1, "hydrogen_bonds_taken_from_them": 2, "ωB97M-V_charge_on_them_e": -0.08, "ωB97M-V_chemical_potential_less_that_with_no_outer_waters_kJ_per_mol": 11.4}]}, {"species": "[Ga(C₃H₄N₂)₃(H₂O)₃]³⁺", "spin": "singlet", "coordination_number": 6, "shape": "octahedral", "opposite_each_other": ["H₂O and ring N of C₃H₄N₂", "H₂O and ring N of C₃H₄N₂", "H₂O and ring N of C₃H₄N₂"], "bonds_to_the_centre": [{"donor": "ring N of C₃H₄N₂", "B3LYP-D4_lengths_Å": [2.006, 2.006, 2.006], "ωB97M-V_bond_orders": [0.49, 0.49, 0.49]}, {"donor": "H₂O", "B3LYP-D4_lengths_Å": [2.079, 2.08, 2.08], "ωB97M-V_bond_orders": [0.35, 0.35, 0.35]}], "ωB97M-V_charges_e": {"Ga": 1.25, "C₃H₄N₂, on average": 0.35, "H₂O, on average": 0.23}, "the_ligands'_movable_protons_are_on": {"ring N": 3}, "most_positive_proton": {"on": "O", "ωB97M-V_charge_e": 0.446, "B3LYP-D4_bond_length_Å": 0.973}, "ωB97M-V_levels_eV": {"highest filled": -9.6, "lowest empty": 0.389}, "ωB97M-V_dipole_D": 11.06, "ωB97M-V_SMD_solvation_energy_kJ_per_mol": -1513.8, "B3LYP-D4_zero_point_energy_kJ_per_mol": 782.1, "symmetry_number": 3, "searched": {"relaxations by the learned potential": 264, "constitutions ranked by DFT": 5, "forms that DFT began to relax": 9}, "other_forms": [{"form": "[Ga(C₃H₄N₂)₃(H₂O)₂]³⁺", "spin": "singlet", "shape": "trigonal bipyramidal", "donors": {"ring N of C₃H₄N₂": 3, "H₂O": 2}, "the_ligands'_movable_protons_are_on": {"ring N": 3}, "free_energy_above_it_with_no_outer_waters_kJ_per_mol": {"ωB97M-V": 16.9, "PBE0-D3(BJ)": 10.2, "r²SCAN-D4": 17.7, "LC-ωPBE-D3(BJ)": 8.0}}], "B3LYP-D4_harmonic_wavenumbers_cm⁻¹": "32 33 50 52 57 67 92 112 118 122 130 175 192 196 199 214 216 228 233 235 244 264 266 276 327 328 368 422 428 447 627 628 631 659 660 662 684 694 698 703 705 714 767 768 768 877 878 879 898 899 899 932 932 932 972 974 974 1076 1078 1079 1110 1110 1114 1139 1141 1144 1209 1210 1210 1285 1286 1287 1373 1373 1374 1464 1466 1468 1545 1546 1552 1585 1589 1589 1591 1592 1595 3286 3286 3286 3301 3301 3301 3305 3306 3306 3588 3588 3590 3724 3726 3730 3801 3803 3803", "B3LYP-D4_atoms_Å": "Ga 0.000 0.000 0.000; C 1.953 3.700 -0.047; C 0.861 2.899 -0.238; N 1.201 1.603 0.116; C 2.474 1.622 0.513; N 2.949 2.873 0.425; H 2.107 4.764 -0.202; H -0.129 3.156 -0.603; H 3.049 0.767 0.854; C 1.512 -0.536 -3.863; C 1.414 0.141 -2.679; N 0.551 -0.556 -1.847; C 0.137 -1.631 -2.518; N 0.702 -1.643 -3.734; H 2.076 -0.332 -4.769; H 1.890 1.067 -2.371; H -0.551 -2.387 -2.151; C -3.193 1.983 -1.838; C -2.044 1.240 -1.866; N -1.645 1.003 -0.560; C -2.536 1.591 0.240; N -3.478 2.187 -0.505; H -3.821 2.375 -2.632; H -1.483 0.870 -2.717; H -2.512 1.599 1.325; O 1.519 -1.219 0.730; O -0.458 0.309 2.005; O -1.195 -1.693 0.178; H -2.127 -1.544 0.412; H 1.439 -1.541 1.644; H -0.797 -0.446 2.516; H 3.897 3.156 0.671; H 0.551 -2.361 -4.442; H -4.274 2.705 -0.135; H 0.232 0.725 2.550; H -0.875 -2.409 0.753; H 1.764 -1.986 0.184", "its_clusters_with_outer_waters": [{"hydrogen_bonds_given_to_the_outer_waters": 8, "hydrogen_bonds_taken_from_them": 0, "ωB97M-V_charge_on_them_e": 0.68, "B3LYP-D4_bonds_to_the_centre_Å": {"ring N of C₃H₄N₂": [2.039, 2.04, 2.041], "H₂O": [2.022, 2.023, 2.034]}, "ωB97M-V_chemical_potential_less_that_with_no_outer_waters_kJ_per_mol": -53.0}], "the_first_cluster's_B3LYP-D4_atoms_Å": "Ga 0.000 0.000 0.000; C 1.973 3.730 0.191; C 0.861 2.948 0.019; N 1.234 1.620 0.132; C 2.543 1.599 0.368; N 3.015 2.856 0.408; H 2.111 4.807 0.178; H -0.164 3.244 -0.176; H 3.151 0.711 0.506; C 1.310 -0.169 -4.013; C 1.303 0.386 -2.760; N 0.439 -0.342 -1.963; C -0.062 -1.315 -2.723; N 0.445 -1.238 -3.962; H 1.847 0.099 -4.918; H 1.846 1.248 -2.385; H -0.778 -2.065 -2.399; C -3.211 2.244 -1.575; C -2.037 1.548 -1.702; N -1.647 1.115 -0.448; C -2.570 1.541 0.415; N -3.526 2.222 -0.234; H -3.838 2.742 -2.309; H -1.453 1.338 -2.592; H -2.561 1.369 1.487; O 1.570 -1.218 0.439; O -0.364 0.252 1.973; O -1.215 -1.617 0.001; H -2.122 -1.558 0.391; H 1.784 -1.462 1.379; H -0.931 -0.416 2.455; H 3.988 3.112 0.574; H 0.218 -1.880 -4.746; H -4.358 2.658 0.205; H 0.412 0.463 2.565; H -0.860 -2.512 0.270; H 1.668 -2.049 -0.100; O 1.836 -3.541 -0.872; H 1.674 -3.525 -1.828; H 2.727 -3.955 -0.748; O -3.118 -4.589 0.588; H -3.417 -4.895 -0.281; H -2.140 -4.507 0.510; O -3.594 -1.986 1.204; H -4.468 -1.637 0.976; H -3.591 -2.949 0.961; O -1.879 -1.494 3.276; H -2.262 -1.130 4.111; H -2.628 -1.671 2.660; O -2.774 -0.454 5.644; H -3.437 -0.994 6.104; H -3.190 0.419 5.558; O -0.019 -3.439 3.327; H -0.150 -4.078 4.043; H -0.754 -2.774 3.402; O 1.745 0.662 3.549; H 1.502 0.804 4.476; H 2.027 -0.282 3.493; O -5.821 3.444 0.868; H -6.435 2.842 1.319; H -5.636 4.136 1.523; O -0.387 -4.045 0.676; H -0.152 -3.945 1.629; H 0.453 -4.050 0.164; O -0.121 -2.936 -6.149; H 0.141 -3.862 -6.023; H -1.061 -2.980 -6.388; O 4.276 -4.679 -0.487; H 4.958 -4.038 -0.230; H 4.267 -5.328 0.235; O 2.195 -1.954 2.944; H 3.012 -2.467 3.030; H 1.451 -2.564 3.189"}], "run_times": ["a search by a learned potential (OrbMol-v2, with a cheap continuum), with single points and forces by B3LYP-D4 in C-PCM water in PySCF, 2 runs (31 to 37 atoms): 642 to 654 s each on 16 vCPUs (AMD EPYC, Intel Xeon).", "relaxation of the likeliest forms by B3LYP-D4 in C-PCM water, in PySCF, 2 runs (31 to 37 atoms): 1,096 to 1,181 s each on 16 vCPUs (AMD EPYC, Intel Xeon).", "a search by a learned potential (OrbMol-v2, with a cheap continuum), with single points by B3LYP-D4 in C-PCM water in PySCF, 2 runs (3 to 9 atoms): 18 to 55 s each on 8 vCPUs (AMD EPYC).", "relaxation of the likeliest forms by B3LYP-D4 in C-PCM water, in PySCF, 2 runs (3 to 9 atoms): 17 to 33 s each on 4 vCPUs (AMD EPYC).", "vibrations by B3LYP-D4 in C-PCM water, in PySCF, 2 runs (3 to 9 atoms): 5 to 77 s each on 4 vCPUs (AMD EPYC).", "def2-TZVPD single points in PySCF, in four functionals in SMD water, and in ωB97M-V also in C-PCM and a vacuum, 2 runs (3 to 9 atoms): 11 to 69 s each on 4 vCPUs (AMD EPYC).", "def2-TZVPD single points in PySCF, in four functionals in SMD water, and in ωB97M-V also in C-PCM and a vacuum, 5 runs (31 to 34 atoms): 1,007 to 1,565 s each on 8 vCPUs (AMD EPYC, Intel Xeon).", "vibrations by B3LYP-D4 in C-PCM water, in PySCF (31 atoms): 1,573 s on 16 vCPUs (AMD EPYC).", "a search of outer waters by a learned potential (OrbMol-v2, with a cheap continuum), 5 runs (45 to 73 atoms): 758 to 1,724 s each on 32 vCPUs (AMD EPYC, Intel Xeon).", "relaxation with outer waters by B3LYP-D4 in C-PCM water, in PySCF, 2 runs (67 to 73 atoms): 959 to 1,280 s each on 32 vCPUs (AMD EPYC).", "vibrations with outer waters by B3LYP-D4 in C-PCM water, in PySCF, 13 runs (45 to 73 atoms): 1,220 to 5,797 s each on 32 vCPUs (AMD EPYC, Intel Xeon).", "def2-TZVPD single points in PySCF, in three functionals in SMD water (67 atoms): 1,435 s on 32 vCPUs (AMD EPYC).", "relaxation with outer waters by B3LYP-D4 in C-PCM water, in PySCF, 3 runs (45 atoms): 362 to 389 s each on 16 vCPUs (AMD EPYC, Intel Xeon).", "def2-TZVPD single points in PySCF, in three functionals in SMD water, 3 runs (45 atoms): 519 to 800 s each on 16 vCPUs (AMD EPYC, Intel Xeon).", "def2-TZVPD single points in PySCF, in four functionals in SMD water, and in ωB97M-V also in C-PCM and a vacuum, 3 runs (37 atoms): 847 to 1,846 s each on 16 vCPUs (AMD EPYC).", "vibrations by B3LYP-D4 in C-PCM water, in PySCF, 2 runs (34 to 37 atoms): 1,510 to 2,010 s each on 32 vCPUs (AMD EPYC).", "def2-TZVPD single points in PySCF, in three functionals in SMD water (73 atoms): 1,264 s on 60 vCPUs (AMD EPYC)."]}